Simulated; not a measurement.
{"formula": "Cu2SiS3", "space_group": "Cc", "property": "point defect", "of": {"defect": "Cu vacancy", "site": ["Cu", "4a", 0, 0.0875, 0]}, "method": {"name": "HSE06 supercell at one k-point, with the atoms held where r²SCAN left them after a search in PBEsol, and corrected for its size", "program": "VASP 6.6.1, with our DFT code for the band gap and the permittivities, and pydefect 0.10.1 for the correction", "known_error": "This sort of defect wasn't checked systematically, but donors' levels deeper than 0.1 eV were 0.3 eV from measured ones on average, and anion vacancies' 0.5 eV."}, "notes": ["The remaining notes are on the crystal's structure and ground state.", "r²SCAN puts Cu's and Ag's filled d levels too high, so such a compound's gap is typically 0.6 to 1.1 eV too narrow, and can close."], "caution": "Some of these results are doubtful; see the notes after them.", "values": {"host_band_gap_eV": 2.46, "stable_charges": [0, -1], "transition_levels": [{"charges": "0/-1", "above_valence_band_eV": 0.13, "below_conduction_band_eV": 2.33, "kind": "shallow acceptor"}]}, "structure": {"cell": {"a": 6.308, "b": 11.103, "c": 6.288, "beta": 108.32}, "sites": [["Cu", "4a", 0, 0.0875, 0], ["Cu", "4a", 0, 0.2549, 0.4969], ["Si", "4a", 0.0215, 0.4152, 0.0197], ["S", "4a", 0.3716, 0.4158, 0.1168], ["S", "4a", 0.3821, 0.2387, 0.6171], ["S", "4a", 0.387, 0.0758, 0.1442]], "relaxed_in": "r²SCAN", "starting_structure": "a calculated one from the Materials Project"}, "ground_state": {"method": "r²SCAN", "program": "our DFT code", "energy_above_hull_meV_per_atom": 6, "magnetic_order": "none"}, "notes_on_the_results": {"notes": ["Charges from +1 to −1 were calculated, in a supercell of 48 atoms whose images lie 9.6 Å apart. There, at one mean-value k-point, away from Γ, VASP relaxed seven defect structures with PBEsol, and then, with r²SCAN, the best at each charge that the defect held. A relaxation stops, often at its first step in the second functional, once it is predicted to gain under 4 meV more in the first or 8 meV in the second, and that gain is counted. One that runs out of steps may have up to 50 meV left. The size correction (after Kumagai and Oba) uses a static permittivity of 9.0 to 10.7 by axis. Of two sites it is on the one that is lowest at a charge of −1, by 0.02 eV in PBEsol. Its other charges were started only there, and on another site its levels may differ.", "VASP then ran HSE06 on two of the defect's structures and on the perfect cell, with the atoms held. Those are the states that were stable in r²SCAN or might become so, and the hybrid hasn't tested any other charge. The valence-band top is the perfect cell's highest level, moved by r²SCAN's step from its k-point to the true top, and the gap of 2.5 eV is HSE06's by our DFT code.", "As the Fermi level rises through the gap, the defect's charge goes from 0 to −1. (0/−1) is shallow: no deeper state of its hole was found, and a hydrogen-like model with a calculated band mass of 0.89 free-electron masses binds it by roughly 0.13 eV. No positive state was found to be stable in the gap.", "Counting from the valence-band top, the study from r²SCAN's energies, in the same gap, has (0/−1) shallow, about 0.13 eV from the valence-band top by a hydrogen-like model.", "At a charge of −1, its 4 nearest S (at first 2.27 to 2.33 Å away) move about 0.05 Å inwards.", "In HSE06 some of the charge is in a band at a charge of 0, so that state is left out.", "These further numbers aren't settled. A state at a charge of 0 isn't counted, since some of the charge is in a band. If it is counted, then by HSE06's own states, at 0 and −1, (0/−1) lies 0.20 eV above the valence-band top. The energy of so spread a hole depends on the cell. At its one k-point, the perfect crystal's highest filled level lies 0.11 eV below the valence-band top, and the hole gains up to 0.16 eV by exchange with itself.", "A shallow level's depth isn't the hybrid's own, since the model takes its mass and permittivity from the study in r²SCAN. HSE06 often makes so wide a gap too narrow, by a few tenths of an eV or, in the widest, by over 2 eV, so levels may lie further from one edge or both than is given, and one just inside the true gap may be missed."]}, "run_times": {"this_property": ["Our DFT code, r²SCAN single point (12 atoms, 45 k-points): 6 s on 4 vCPUs (AMD EPYC 9R45).", "Our DFT code, HSE06 single point with band energies (12 atoms, 45 k-points, bands at 4 k-points): 86 s on 16 vCPUs (AMD EPYC).", "Our DFT code, r²SCAN single point with band energies (12 atoms, 108 k-points, bands at 4 k-points): 20 s on 4 vCPUs (AMD EPYC).", "Our DFT code, r²SCAN DFPT Γ-point phonons, permittivity and Born charges with their ground state (12 atoms, 80 k-points, further k-points of its own for the field's response): 86 s on 16 vCPUs (AMD EPYC).", "pydefect, finite-size charge corrections, 7 runs: 2 to 3 s each on 4 vCPUs (AMD EPYC), summing to 16 s.", "Its runs, timed or not, include those on the perfect crystal, and the semilocal search for the defect's structures."]}}